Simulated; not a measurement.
{"formula": "CaLa3As4", "space_group": "Pm-3m", "property": "relaxed structure and formation energy", "method": {"name": "r²SCAN+rVV10", "program": "dft"}, "notes": ["A learned potential took the relaxation's first steps, and DFT finished it. No distortion of lower symmetry was looked for, except any that an order of spins or orbitals brings, so the crystal may be unstable against one.", "The hull is built from a list of measured and predicted phases of these elements, in the same method. Most of those were relaxed by a learned potential and then loosely by DFT, which in a few left the potential's cell as it was.", "The states at the Fermi level are averaged over about 0.1 eV.", "A label such as As1 counts that element's sites, in the structure's order.", "The formation energy is relative to fcc Ca, double hcp La and grey As.", "Our list of phases has no other structure of this formula, so none was compared."], "structure": {"cell": {"a": 6.135}, "sites": [["Ca", "1a", 0, 0, 0], ["La", "3c", 0, 0.5, 0.5], ["As", "1b", 0.5, 0.5, 0.5], ["As", "3d", 0.5, 0, 0]], "relaxed_in": "r²SCAN+rVV10", "before_relaxation": {"source": "a calculated one from the Alexandria database", "space_group": "Pm-3m", "cell": {"a": 6.153}, "sites": [["Ca", "1a", 0, 0, 0], ["La", "3c", 0, 0.5, 0.5], ["As", "1b", 0.5, 0.5, 0.5], ["As", "3d", 0.5, 0, 0]]}}, "values": {"formation_energy_eV_per_atom": -1.611, "energy_above_hull_meV_per_atom": 88, "cohesive_energy_eV_per_atom": 5.0, "band_gap_eV": 0.0, "states_at_fermi_level_per_eV_per_atom": 0.65, "unenhanced_sommerfeld_coefficient_mJ_per_K2_per_mol_of_atoms": 1.53, "density_g_per_cm3": 5.44, "volume_Å3_per_atom": 28.86, "magnetic_order": "none", "dimensions_of_bonding": 3, "is_polar": false, "nearest_neighbours_Å": {"Ca–As": 3.07, "La–As": 3.07}, "neighbours": {"Ca": "6 As at 3.07 Å [CaAs₆ octahedron]", "La": "6 As at 3.07 Å [LaAs₆ octahedron]", "As1": "6 La at 3.07 Å", "As2": "2 Ca at 3.07 Å and 4 La at 3.07 Å"}, "lowest_mixture_of_other_formulas": [{"formula": "LaAs", "space_group": "Fm-3m", "share_of_atoms": 0.75, "formation_energy_eV_per_atom": -1.834, "structure_is_from": "the Materials Project"}, {"formula": "CaAs", "space_group": "P-62m", "share_of_atoms": 0.25, "formation_energy_eV_per_atom": -1.292, "structure_is_from": "the Materials Project"}], "energy_above_that_mixture_meV_per_atom": 88}, "notes_on_the_results": {"notes": ["Through its 6 As, Ca shares edges with 12 La, and corners with 6 Ca (Ca–As–Ca 180°). Through its 6 As, La shares edges with 4 Ca and 8 La, and corners with 6 La (La–As–La 180°).", "No lower state came from starting with parallel or opposed spins."], "on_the_method": {"known_error": "On compounds with a large volume per atom in our tests, it missed measured formation enthalpies by 0.06 eV per atom and volumes by 1.7% on average. Its competing phases and elements may have used any of our builds. Put on one zero, their energies agreed within 0.13 meV per atom in nine of ten, but about one magnetic run in fifty ended in another state."}}, "run_times": {"relaxation_and_ground_state": ["The learned potential PET-MAD, first guess at the structure, which DFT may not use (8 atoms): 15 s on 4 vCPUs (AMD EPYC).", "r²SCAN+rVV10 single point, 7 runs (8 atoms): from 7 s (128 k-points, light settings) to 14 s (128 k-points, spin-polarised, light settings) on 4 vCPUs (AMD EPYC), summing to 77 s.", "r²SCAN+rVV10 single point, 2 runs (16 atoms, spin-polarised, light settings): 8 s (4×4×4 k-mesh) and 13 s (64 k-points) on 16 vCPUs (AMD EPYC).", "r²SCAN+rVV10 relaxation (8 atoms, 256 k-points, 4 steps): 8 s on 16 vCPUs (AMD EPYC).", "r²SCAN+rVV10 single point with band energies (8 atoms, 256 k-points, bands at 72 k-points): 8 s on 16 vCPUs (AMD EPYC).", "Together these used 16 vCPU-minutes."]}}